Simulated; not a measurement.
{"material": "amorphous Er₀.₇Hf₀.₃O₁.₆₅ on 3C-SiC", "family": "amorphous insulators on silicon, germanium and other cubic channels", "design": {"channel": "3C-SiC", "host": "Er", "guest": "Hf", "share": 0.3, "nitrogen": 0}, "what": "one periodic stack of amorphous Er₀.₇Hf₀.₃O₁.₆₅ and 3C-SiC(001), with two interfaces", "formula": "Er20Hf9C60O68Si70", "method": "A stack is periodic, with two abrupt interfaces on 3C-SiC(001), and has no native oxide, interlayer, hydrogen or fixed charge. Both of the channel's faces end in Si. The insulator has just enough extra anions to take the electrons of the faces' cut bonds. The insulator was melted and quenched between the faces by the learned potential PET-MAD, with every mass set to 25 u, under restraints that keep the channel whole, its back bonds free of anions, the anions apart and the film unpolarised. Then r²SCAN relaxed it for up to about eight steps at one k-point, with the channel's inner planes held, and lined up the two sides by the potentials at their atoms. The insulator's edges are medians over 6 cells of the glass alone, which PET-MAD quenched and r²SCAN relaxed. They are from PBE0 with 1/ε∞ of exact exchange, in one snapshot of PET-MAD's zero-point and 300 K vibrations. The channel's edges are HSE06's at r²SCAN's lattice, with the valence edge raised as spin–orbit coupling raises r²SCAN's. The code is our DFT code, but for the channel's lattice and spin–orbit shift and the glass's ε∞, which are VASP's.", "check_against_measurements": {"summary": "This method failed its check, against internal photoemission from one group on 12 channels and photoemission from seven groups on silicon. Between channels, a change in the insulator's conduction edge over the channel's valence edge was 0.68 eV off (root mean square), where 0.5 was allowed and predicting no change gives 0.70. A change of insulator was 0.69 eV off for electrons, against 0.64, and 0.87 for holes, against 0.92. Without silica, both were about twice as far off as predicting no change. Against internal photoemission, the conduction edges of insulators other than silica lay 0.5 eV too low on silicon, on average, and 0.5 eV too high on germanium. Barriers for holes were 0.7 eV too high on average, and Al₂O₃'s and HfO₂'s on silicon 0.9 to 2.3 eV too high. Nine of the alloy channels weren't compared, SiGe among them. The channel's gap, which the barrier for electrons subtracts, is unchecked, as are the density, the permittivity and the bonds.", "properties": {}}, "known_limit": "Where our DFT code holds a lanthanide's 4f shell in the core, it uses pslibrary's PAW files with an added f projector. That projector was set by agreement with VASP, so a repeat in VASP isn't wholly independent.", "caveats": ["The potential feels no long-range field, and it sets where the ions near the interface end up, and so the interface's dipole. Melting eight pairs again in r²SCAN moved their mean barriers by up to 0.7 eV, and the standard errors leave that out.", "A stack has a gap if r²SCAN gives it over 0.3 eV at its one k-point. The others are averaged in, and the mean is unsound if they are the majority.", "The learned potential treated Er as Y. DFT has Er with its 4f shell in the core, so the edges leave out any 4f levels.", "By our own rule, a cell is partly crystallised if its cations' strongest Bragg peak is over half a perfect crystal's. Glassy ones have 0.15 to 0.4 of it, and some lie between.", "The hybrid's gaps of these glasses can miss those of real films by about 2 eV either way. Silica's is 9.9 eV against a measured 8.9 (Afanas'ev and Stesmans, 2000)."], "this_stack": {"electron_barrier_ev": 2.764, "hole_barrier_ev": 1.035, "r2scan_gap_at_one_k_point_ev": 2.624}, "mean_of_all_stacks": {"electron_barrier_ev": 2.883, "hole_barrier_ev": 0.918, "percent_with_a_gap": 100.0}, "partly_crystallised": false, "strongest_bragg_peak_of_the_cations": 0.393, "mean_atom_of_the_channel_faces": {"bonds_to_insulator_anions": 2.0, "bonds_to_insulator_cations": 0.0, "bonds_along_the_face": 0.0, "share_with_under_four_bonds": 0.0}, "largest_force_left_ev_angstrom": 0.358, "quench_ps": 13.8, "structure_from_learned_potential": {"lattice_angstrom": [[8.708, 4.354, 0.0], [-4.354, 8.708, 0.0], [0.0, 0.0, 30.083]], "sites_fractional": [["Si", 0.9688, 0.0002, 0.4414], ["Si", 0.3214, 0.1147, 0.4413], ["Si", 0.229, 0.4217, 0.4419], ["Si", 0.5129, 0.5047, 0.4295], ["Si", 0.415, 0.8046, 0.4316], ["Si", 0.69, 0.8973, 0.4277], ["Si", 0.5984, 0.1975, 0.4261], ["Si", 0.8766, 0.3014, 0.4379], ["Si", 0.7867, 0.5969, 0.4275], ["Si", 0.0818, 0.7019, 0.4445], ["C", 0.2527, 0.2579, 0.404], ["C", 0.3491, 0.9578, 0.4008], ["C", 0.455, 0.6531, 0.3955], ["C", 0.552, 0.3517, 0.3947], ["C", 0.6482, 0.0481, 0.3932], ["C", 0.7473, 0.7494, 0.3944], ["C", 0.8474, 0.4451, 0.3973], ["C", 0.947, 0.1532, 0.4027], ["C", 0.0457, 0.8545, 0.4055], ["C", 0.1523, 0.5578, 0.404], ["Si", 0.1012, 0.2021, 0.3655], ["Si", 0.1976, 0.9029, 0.3652], ["Si", 0.2987, 0.603, 0.3628], ["Si", 0.397, 0.3013, 0.3618], ["Si", 0.4951, 0.0003, 0.3603], ["Si", 0.5993, 0.7002, 0.3589], ["Si", 0.7012, 0.3989, 0.3595], ["Si", 0.8025, 0.101, 0.3611], ["Si", 0.9026, 0.8011, 0.3623], ["Si", 0.0039, 0.4997, 0.3637], ["C", 0.15, 0.05, 0.3257], ["C", 0.45, 0.15, 0.3257], ["C", 0.35, 0.45, 0.3257], ["C", 0.65, 0.55, 0.3257], ["C", 0.55, 0.85, 0.3257], ["C", 0.85, 0.95, 0.3257], ["C", 0.75, 0.25, 0.3257], ["C", 0.05, 0.35, 0.3257], ["C", 0.95, 0.65, 0.3257], ["C", 0.25, 0.75, 0.3257], ["Si", 0.0, 0.0, 0.2895], ["Si", 0.3, 0.1, 0.2895], ["Si", 0.2, 0.4, 0.2895], ["Si", 0.5, 0.5, 0.2895], ["Si", 0.4, 0.8, 0.2895], ["Si", 0.7, 0.9, 0.2895], ["Si", 0.6, 0.2, 0.2895], ["Si", 0.9, 0.3, 0.2895], ["Si", 0.8, 0.6, 0.2895], ["Si", 0.1, 0.7, 0.2895], ["C", 0.25, 0.25, 0.2533], ["C", 0.35, 0.95, 0.2533], ["C", 0.45, 0.65, 0.2533], ["C", 0.55, 0.35, 0.2533], ["C", 0.65, 0.05, 0.2533], ["C", 0.75, 0.75, 0.2533], ["C", 0.85, 0.45, 0.2533], ["C", 0.95, 0.15, 0.2533], ["C", 0.05, 0.85, 0.2533], ["C", 0.15, 0.55, 0.2533], ["Si", 0.1, 0.2, 0.2171], ["Si", 0.2, 0.9, 0.2171], ["Si", 0.3, 0.6, 0.2171], ["Si", 0.4, 0.3, 0.2171], ["Si", 0.5, 1.0, 0.2171], ["Si", 0.6, 0.7, 0.2171], ["Si", 0.7, 0.4, 0.2171], ["Si", 0.8, 0.1, 0.2171], ["Si", 0.9, 0.8, 0.2171], ["Si", 1.0, 0.5, 0.2171], ["C", 0.15, 0.05, 0.1809], ["C", 0.45, 0.15, 0.1809], ["C", 0.35, 0.45, 0.1809], ["C", 0.65, 0.55, 0.1809], ["C", 0.55, 0.85, 0.1809], ["C", 0.85, 0.95, 0.1809], ["C", 0.75, 0.25, 0.1809], ["C", 0.05, 0.35, 0.1809], ["C", 0.95, 0.65, 0.1809], ["C", 0.25, 0.75, 0.1809], ["Si", 0.0, 0.0, 0.1447], ["Si", 0.3, 0.1, 0.1447], ["Si", 0.2, 0.4, 0.1447], ["Si", 0.5, 0.5, 0.1447], ["Si", 0.4, 0.8, 0.1447], ["Si", 0.7, 0.9, 0.1447], ["Si", 0.6, 0.2, 0.1447], ["Si", 0.9, 0.3, 0.1447], ["Si", 0.8, 0.6, 0.1447], ["Si", 0.1, 0.7, 0.1447], ["C", 0.25, 0.25, 0.1086], ["C", 0.35, 0.95, 0.1086], ["C", 0.45, 0.65, 0.1086], ["C", 0.55, 0.35, 0.1086], ["C", 0.65, 0.05, 0.1086], ["C", 0.75, 0.75, 0.1086], ["C", 0.85, 0.45, 0.1086], ["C", 0.95, 0.15, 0.1086], ["C", 0.05, 0.85, 0.1086], ["C", 0.15, 0.55, 0.1086], ["Si", 0.1031, 0.2055, 0.0713], ["Si", 0.1985, 0.907, 0.0747], ["Si", 0.2983, 0.5993, 0.0728], ["Si", 0.3999, 0.3005, 0.0693], ["Si", 0.5016, 0.0007, 0.0736], ["Si", 0.6005, 0.6944, 0.0735], ["Si", 0.6969, 0.3958, 0.0709], ["Si", 0.8006, 0.0992, 0.0734], ["Si", 0.8992, 0.8004, 0.0744], ["Si", 0.0005, 0.5008, 0.0724], ["C", 0.1543, 0.0553, 0.036], ["C", 0.4552, 0.1455, 0.0341], ["C", 0.3447, 0.4543, 0.0311], ["C", 0.6438, 0.5455, 0.0333], ["C", 0.5539, 0.8465, 0.0401], ["C", 0.8523, 0.9485, 0.038], ["C", 0.7521, 0.2432, 0.0351], ["C", 0.0532, 0.356, 0.0324], ["C", 0.946, 0.6525, 0.0379], ["C", 0.2455, 0.7569, 0.0412], ["Si", 0.9992, 0.0072, 0.0039], ["Si", 0.3107, 0.083, 0.9982], ["Si", 0.1873, 0.4332, 0.9923], ["Si", 0.4872, 0.5234, 0.9943], ["Si", 0.3976, 0.807, 0.0093], ["Si", 0.7056, 0.8826, 0.0042], ["Si", 0.614, 0.1687, 0.9972], ["Si", 0.8991, 0.3007, 0.0003], ["Si", 0.8003, 0.5945, 0.0016], ["Si", 0.0918, 0.7252, 0.0068], ["O", 0.3579, 0.9312, 0.7095], ["O", 0.0679, 0.3784, 0.7642], ["O", 0.918, 0.6358, 0.4576], ["Hf", 0.9984, 0.5285, 0.7205], ["O", 0.9919, 0.2694, 0.8666], ["O", 0.3956, 0.6191, 0.7364], ["O", 0.4865, 0.4749, 0.6457], ["Er", 0.973, 0.5444, 0.5278], ["O", 0.5779, 0.317, 0.718], ["O", 0.2066, 0.3969, 0.9399], ["O", 0.8731, 0.5287, 0.8416], ["O", 0.0864, 0.0268, 0.7798], ["O", 0.1808, 0.5568, 0.6841], ["Er", 0.9637, 0.1788, 0.7399], ["O", 0.6236, 0.2618, 0.8561], ["O", 0.3645, 0.3553, 0.7796], ["O", 0.0766, 0.6966, 0.7558], ["O", 0.8457, 0.9702, 0.5697], ["O", 0.2781, 0.2046, 0.8547], ["O", 0.6075, 0.7827, 0.8095], ["O", 0.3529, 0.9317, 0.9777], ["O", 0.6594, 0.0159, 0.976], ["O", 0.2587, 0.1132, 0.4906], ["O", 0.6922, 0.7857, 0.6547], ["Er", 0.2861, 0.6022, 0.9123], ["O", 0.5584, 0.8512, 0.4568], ["O", 0.9448, 0.2427, 0.5757], ["O", 0.1233, 0.8314, 0.6689], ["O", 0.4775, 0.476, 0.9436], ["O", 0.618, 0.1912, 0.5584], ["O", 0.3781, 0.4803, 0.8627], ["Hf", 0.0986, 0.6392, 0.6215], ["Er", 0.3596, 0.4121, 0.7016], ["O", 0.9562, 0.1508, 0.9738], ["O", 0.7281, 0.236, 0.4569], ["O", 0.753, 0.7413, 0.9766], ["Hf", 0.0949, 0.8276, 0.8182], ["Er", 0.1289, 0.1237, 0.8991], ["O", 0.3563, 0.2937, 0.5722], ["Hf", 0.2495, 0.7568, 0.7209], ["O", 0.0055, 0.0998, 0.6697], ["O", 0.1903, 0.0575, 0.5781], ["O", 0.2274, 0.7569, 0.5863], ["O", 0.6523, 0.5508, 0.4573], ["Er", 0.151, 0.2683, 0.5452], ["O", 0.7322, 0.0877, 0.6511], ["O", 0.9276, 0.6347, 0.665], ["O", 0.5982, 0.2572, 0.9546], ["Er", 0.4123, 0.0823, 0.5492], ["O", 0.9529, 0.703, 0.5782], ["O", 0.9061, 0.3555, 0.691], ["O", 0.8034, 0.5959, 0.7394], ["O", 0.1212, 0.9225, 0.8747], ["Er", 0.7001, 0.5614, 0.6686], ["O", 0.534, 0.5439, 0.5517], ["Hf", 0.5375, 0.3823, 0.5872], ["O", 0.2907, 0.835, 0.7876], ["O", 0.3863, 0.4593, 0.4606], ["Er", 0.2329, 0.0316, 0.6506], ["O", 0.432, 0.6807, 0.9769], ["O", 0.7342, 0.396, 0.6188], ["O", 0.8516, 0.4494, 0.9753], ["O", 0.0934, 0.7248, 0.4988], ["O", 0.3061, 0.1895, 0.7028], ["Er", 0.6465, 0.9259, 0.6009], ["Er", 0.1828, 0.3944, 0.8268], ["Hf", 0.8148, 0.3372, 0.8458], ["O", 0.3125, 0.7528, 0.4684], ["Er", 0.4264, 0.6424, 0.8065], ["Er", 0.8876, 0.8854, 0.6772], ["Hf", 0.8629, 0.2385, 0.636], ["Er", 0.543, 0.0941, 0.6933], ["O", 0.1861, 0.6468, 0.8467], ["O", 0.0481, 0.8641, 0.9776], ["O", 0.5319, 0.0955, 0.7749], ["Hf", 0.5624, 0.3078, 0.7835], ["O", 0.1562, 0.4281, 0.4897], ["O", 0.2882, 0.1625, 0.9527], ["O", 0.141, 0.5981, 0.9757], ["O", 0.8024, 0.9916, 0.735], ["O", 0.8825, 0.8245, 0.8165], ["Er", 0.4458, 0.2924, 0.9019], ["Er", 0.3036, 0.0677, 0.7699], ["O", 0.4971, 0.8748, 0.5501], ["O", 0.6191, 0.4995, 0.8046], ["Er", 0.0525, 0.8929, 0.5497], ["O", 0.1092, 0.4753, 0.5816], ["O", 0.0136, 0.0425, 0.4913], ["Hf", 0.7693, 0.6516, 0.8011], ["O", 0.7944, 0.233, 0.7896], ["O", 0.4797, 0.1501, 0.4599], ["Er", 0.8118, 0.1451, 0.5261], ["O", 0.9241, 0.3341, 0.4885], ["Er", 0.3801, 0.6935, 0.5369], ["O", 0.4563, 0.0464, 0.6277], ["O", 0.8135, 0.9465, 0.4598], ["Er", 0.7197, 0.9859, 0.7983]]}, "structure_after_r2scan": {"lattice_angstrom": [[8.708, 4.354, 0.0], [-4.354, 8.708, 0.0], [0.0, 0.0, 30.083]], "sites_fractional": [["Si", 0.9752, 0.9963, 0.4404], ["Si", 0.3242, 0.1049, 0.441], ["Si", 0.2306, 0.4101, 0.4412], ["Si", 0.5115, 0.5035, 0.4285], ["Si", 0.4177, 0.8025, 0.4337], ["Si", 0.693, 0.8991, 0.4264], ["Si", 0.5998, 0.1973, 0.4256], ["Si", 0.8762, 0.2973, 0.4392], ["Si", 0.7843, 0.5959, 0.428], ["Si", 0.0759, 0.6931, 0.4425], ["C", 0.2546, 0.2519, 0.4037], ["C", 0.3501, 0.9526, 0.4007], ["C", 0.4542, 0.6529, 0.3955], ["C", 0.5525, 0.3514, 0.3942], ["C", 0.6492, 0.0488, 0.3922], ["C", 0.7477, 0.7485, 0.3941], ["C", 0.8468, 0.4433, 0.398], ["C", 0.9494, 0.1518, 0.4027], ["C", 0.0465, 0.8498, 0.4046], ["C", 0.1513, 0.5517, 0.4043], ["Si", 0.1021, 0.201, 0.3656], ["Si", 0.1988, 0.9007, 0.3651], ["Si", 0.2984, 0.6021, 0.3632], ["Si", 0.3976, 0.2998, 0.3619], ["Si", 0.4955, 0.9993, 0.3605], ["Si", 0.5986, 0.7003, 0.3591], ["Si", 0.7016, 0.3986, 0.3598], ["Si", 0.8035, 0.1013, 0.3611], ["Si", 0.9024, 0.8, 0.3621], ["Si", 0.0026, 0.4976, 0.364], ["C", 0.15, 0.05, 0.3257], ["C", 0.45, 0.15, 0.3257], ["C", 0.35, 0.45, 0.3257], ["C", 0.65, 0.55, 0.3257], ["C", 0.55, 0.85, 0.3257], ["C", 0.85, 0.95, 0.3257], ["C", 0.75, 0.25, 0.3257], ["C", 0.05, 0.35, 0.3257], ["C", 0.95, 0.65, 0.3257], ["C", 0.25, 0.75, 0.3257], ["Si", 0.0, 0.0, 0.2895], ["Si", 0.3, 0.1, 0.2895], ["Si", 0.2, 0.4, 0.2895], ["Si", 0.5, 0.5, 0.2895], ["Si", 0.4, 0.8, 0.2895], ["Si", 0.7, 0.9, 0.2895], ["Si", 0.6, 0.2, 0.2895], ["Si", 0.9, 0.3, 0.2895], ["Si", 0.8, 0.6, 0.2895], ["Si", 0.1, 0.7, 0.2895], ["C", 0.25, 0.25, 0.2533], ["C", 0.35, 0.95, 0.2533], ["C", 0.45, 0.65, 0.2533], ["C", 0.55, 0.35, 0.2533], ["C", 0.65, 0.05, 0.2533], ["C", 0.75, 0.75, 0.2533], ["C", 0.85, 0.45, 0.2533], ["C", 0.95, 0.15, 0.2533], ["C", 0.05, 0.85, 0.2533], ["C", 0.15, 0.55, 0.2533], ["Si", 0.1, 0.2, 0.2171], ["Si", 0.2, 0.9, 0.2171], ["Si", 0.3, 0.6, 0.2171], ["Si", 0.4, 0.3, 0.2171], ["Si", 0.5, 1.0, 0.2171], ["Si", 0.6, 0.7, 0.2171], ["Si", 0.7, 0.4, 0.2171], ["Si", 0.8, 0.1, 0.2171], ["Si", 0.9, 0.8, 0.2171], ["Si", 1.0, 0.5, 0.2171], ["C", 0.15, 0.05, 0.1809], ["C", 0.45, 0.15, 0.1809], ["C", 0.35, 0.45, 0.1809], ["C", 0.65, 0.55, 0.1809], ["C", 0.55, 0.85, 0.1809], ["C", 0.85, 0.95, 0.1809], ["C", 0.75, 0.25, 0.1809], ["C", 0.05, 0.35, 0.1809], ["C", 0.95, 0.65, 0.1809], ["C", 0.25, 0.75, 0.1809], ["Si", 0.0, 0.0, 0.1447], ["Si", 0.3, 0.1, 0.1447], ["Si", 0.2, 0.4, 0.1447], ["Si", 0.5, 0.5, 0.1447], ["Si", 0.4, 0.8, 0.1447], ["Si", 0.7, 0.9, 0.1447], ["Si", 0.6, 0.2, 0.1447], ["Si", 0.9, 0.3, 0.1447], ["Si", 0.8, 0.6, 0.1447], ["Si", 0.1, 0.7, 0.1447], ["C", 0.25, 0.25, 0.1086], ["C", 0.35, 0.95, 0.1086], ["C", 0.45, 0.65, 0.1086], ["C", 0.55, 0.35, 0.1086], ["C", 0.65, 0.05, 0.1086], ["C", 0.75, 0.75, 0.1086], ["C", 0.85, 0.45, 0.1086], ["C", 0.95, 0.15, 0.1086], ["C", 0.05, 0.85, 0.1086], ["C", 0.15, 0.55, 0.1086], ["Si", 0.1031, 0.206, 0.0708], ["Si", 0.1992, 0.906, 0.0739], ["Si", 0.2978, 0.5993, 0.072], ["Si", 0.3995, 0.3011, 0.0686], ["Si", 0.5015, 0.0006, 0.0726], ["Si", 0.5998, 0.6941, 0.0726], ["Si", 0.6963, 0.3963, 0.0705], ["Si", 0.8002, 0.0993, 0.073], ["Si", 0.8996, 0.8002, 0.0737], ["Si", 0.0007, 0.5018, 0.0718], ["C", 0.1543, 0.0555, 0.0353], ["C", 0.4549, 0.1465, 0.0327], ["C", 0.3428, 0.4549, 0.0306], ["C", 0.6427, 0.5448, 0.0325], ["C", 0.553, 0.846, 0.0392], ["C", 0.8516, 0.9477, 0.0378], ["C", 0.7508, 0.2442, 0.0355], ["C", 0.0524, 0.3575, 0.0325], ["C", 0.9474, 0.6537, 0.0368], ["C", 0.2459, 0.7562, 0.0398], ["Si", 0.9973, 0.0095, 0.0036], ["Si", 0.3102, 0.0818, 0.9968], ["Si", 0.1848, 0.4337, 0.9913], ["Si", 0.4833, 0.5203, 0.992], ["Si", 0.3989, 0.8028, 0.0071], ["Si", 0.7053, 0.8823, 0.0034], ["Si", 0.617, 0.1698, 0.9961], ["Si", 0.898, 0.3018, 0.0006], ["Si", 0.7997, 0.5947, 0.0011], ["Si", 0.0934, 0.7258, 0.0043], ["O", 0.3796, 0.8468, 0.7055], ["O", 0.0914, 0.294, 0.7609], ["O", 0.9154, 0.6329, 0.4583], ["Hf", 0.0208, 0.444, 0.7171], ["O", 0.9886, 0.1287, 0.8744], ["O", 0.422, 0.5364, 0.7316], ["O", 0.5088, 0.4024, 0.6481], ["Er", 0.9988, 0.5163, 0.5245], ["O", 0.5911, 0.2253, 0.7182], ["O", 0.1971, 0.3893, 0.9399], ["O", 0.893, 0.4063, 0.8379], ["O", 0.1119, 0.9462, 0.779], ["O", 0.2035, 0.4759, 0.6807], ["Er", 0.9831, 0.0939, 0.74], ["O", 0.6235, 0.1962, 0.8564], ["O", 0.3852, 0.2903, 0.7792], ["O", 0.0989, 0.6153, 0.7522], ["O", 0.841, 0.9172, 0.5588], ["O", 0.2912, 0.1529, 0.8572], ["O", 0.6386, 0.6916, 0.8049], ["O", 0.3515, 0.929, 0.9764], ["O", 0.6589, 0.0152, 0.9752], ["O", 0.2698, 0.0818, 0.4907], ["O", 0.7172, 0.711, 0.6495], ["Er", 0.2657, 0.5778, 0.9044], ["O", 0.5627, 0.8573, 0.4558], ["O", 0.9621, 0.1655, 0.5755], ["O", 0.1443, 0.7541, 0.6663], ["O", 0.4653, 0.4623, 0.9427], ["O", 0.6196, 0.1354, 0.5558], ["O", 0.3827, 0.4425, 0.8594], ["Hf", 0.1222, 0.5754, 0.6192], ["Er", 0.3829, 0.3304, 0.7018], ["O", 0.9492, 0.1521, 0.9762], ["O", 0.7287, 0.2302, 0.4571], ["O", 0.7534, 0.7412, 0.9757], ["Hf", 0.1162, 0.7379, 0.8146], ["Er", 0.1687, 0.0274, 0.8962], ["O", 0.3613, 0.2333, 0.5743], ["Hf", 0.2727, 0.6693, 0.7171], ["O", 0.0227, 0.016, 0.6687], ["O", 0.2046, 0.9923, 0.5779], ["O", 0.2677, 0.6708, 0.5852], ["O", 0.6482, 0.5516, 0.4568], ["Er", 0.1603, 0.2177, 0.5441], ["O", 0.7471, 0.0103, 0.6492], ["O", 0.9467, 0.5544, 0.6626], ["O", 0.6104, 0.2562, 0.9524], ["Er", 0.4197, 0.0207, 0.5509], ["O", 0.9829, 0.6688, 0.5789], ["O", 0.9258, 0.2706, 0.6907], ["O", 0.8272, 0.5116, 0.7377], ["O", 0.1896, 0.8109, 0.8742], ["Er", 0.7216, 0.4904, 0.6667], ["O", 0.5484, 0.4791, 0.5518], ["Hf", 0.5465, 0.3185, 0.5876], ["O", 0.3135, 0.743, 0.7836], ["O", 0.3845, 0.462, 0.4601], ["Er", 0.2501, 0.9548, 0.6497], ["O", 0.4374, 0.6781, 0.9747], ["O", 0.7492, 0.3198, 0.6189], ["O", 0.8514, 0.4501, 0.9752], ["O", 0.1049, 0.7023, 0.496], ["O", 0.3278, 0.1044, 0.7021], ["Er", 0.6651, 0.8595, 0.5984], ["Er", 0.2016, 0.3293, 0.8233], ["Hf", 0.8291, 0.2229, 0.8511], ["O", 0.3323, 0.7505, 0.4743], ["Er", 0.462, 0.5583, 0.8007], ["Er", 0.91, 0.8045, 0.6747], ["Hf", 0.8783, 0.162, 0.6357], ["Er", 0.5588, 0.0152, 0.6914], ["O", 0.1547, 0.5516, 0.8425], ["O", 0.0488, 0.8684, 0.9753], ["O", 0.5499, 0.005, 0.7741], ["Hf", 0.5764, 0.2205, 0.7844], ["O", 0.1632, 0.3911, 0.4892], ["O", 0.2889, 0.1505, 0.949], ["O", 0.1425, 0.6, 0.9727], ["O", 0.8302, 0.9046, 0.7325], ["O", 0.9058, 0.7328, 0.8151], ["Er", 0.4488, 0.2707, 0.903], ["Er", 0.3277, 0.9704, 0.7645], ["O", 0.5168, 0.8187, 0.549], ["O", 0.6364, 0.4169, 0.7986], ["Er", 0.052, 0.861, 0.5468], ["O", 0.1052, 0.4155, 0.578], ["O", 0.0229, 0.0267, 0.4909], ["Hf", 0.7978, 0.5518, 0.8006], ["O", 0.8124, 0.1281, 0.793], ["O", 0.4777, 0.1541, 0.4576], ["Er", 0.8145, 0.1093, 0.5248], ["O", 0.9213, 0.3257, 0.4902], ["Er", 0.4086, 0.6392, 0.534], ["O", 0.4712, 0.978, 0.6257], ["O", 0.8179, 0.9481, 0.4579], ["Er", 0.7424, 0.8901, 0.7943]]}, "definitions": "The barrier for holes is the channel's valence edge less the insulator's, and that for electrons is the insulator's conduction edge less the channel's. By our own rule, the glass's valence edge passes over one filled level for every 20 anions, which in oxides usually puts it 0.2 to 0.7 eV under the highest, and with nitrogen can put it further. Its conduction edge passes over up to as many empty levels that are spread over fewer than ten atoms.", "run_times": ["r²SCAN and HSE06 on the channel's crystal in our DFT code (8 atoms): 9 s on 16 vCPUs (AMD EPYC).", "melt, quench and vibrations of the glass with PET-MAD, 6 runs (98 atoms): 1,581 to 2,340 s each on 4 vCPUs (AMD EPYC).", "r²SCAN relaxation of the glass in our DFT code, 6 runs (98 atoms): 238 to 460 s each on 16 vCPUs (AMD EPYC, Intel Xeon).", "levels of the glass in our DFT code, once with HSE06 and twice with dielectric-dependent PBE0, 6 runs (98 atoms): 352 to 919 s each on 16 vCPUs (AMD EPYC, Intel Xeon).", "melt and quench of the insulator on the channel with PET-MAD, 10 runs (227 atoms): 601 to 1,592 s each on 16 vCPUs (AMD EPYC, Intel Xeon).", "r²SCAN relaxation of the stack in our DFT code, 10 runs (227 atoms): 110 to 354 s each on 16 vCPUs (AMD EPYC, Intel Xeon)."]}